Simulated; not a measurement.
{"formula": "IrS2", "space_group": "P-1", "property": "relaxed structure and formation energy", "method": {"name": "r²SCAN+rVV10", "program": "dft", "known_error": "On layered crystals in our tests, it missed measured formation enthalpies by 0.08 eV per atom and volumes by 1.9% on average. Its competing phases and elements may have used any of our builds. Put on one zero, their energies agreed within 0.13 meV per atom in nine of ten, but about one magnetic run in fifty ended in another state."}, "notes": ["A learned potential took the relaxation's first steps, and DFT finished it. No distortion of lower symmetry was looked for, except any that an order of spins or orbitals brings, so the crystal may be unstable against one.", "The values with spin–orbit coupling rest on a further run, with no atom moved. All the others leave it out.", "The hull is built from a list of measured and predicted phases of these elements, in the same method. Most of those were relaxed by a learned potential and then loosely by DFT, which in a few left the potential's cell as it was.", "In our tests the cohesive energies of 22 transition metals missed by 0.4 eV per atom on average, and a compound carries its elements' errors in proportion.", "A label such as S1 counts that element's sites, in the structure's order.", "The formation energy is relative to fcc Ir and orthorhombic S₈.", "Its two gaps alone don't show whether spin–orbit coupling has inverted the bands."], "caution": "Some of these results are doubtful; see the notes after them.", "values": {"formation_energy_eV_per_atom": -0.42, "energy_above_hull_meV_per_atom": 111, "cohesive_energy_eV_per_atom": 5.0, "band_gap_eV": 0.0, "states_at_fermi_level_per_eV_per_atom": 0.02, "unenhanced_sommerfeld_coefficient_mJ_per_K2_per_mol_of_atoms": 0.05, "density_g_per_cm3": 8.0, "volume_Å3_per_atom": 17.73, "magnetic_order": "none", "formation_energy_with_spin_orbit_eV_per_atom": -0.422, "band_gap_with_spin_orbit_eV": 0.06, "dimensions_of_bonding": 2, "is_polar": false, "nearest_neighbours_Å": {"Ir–S": 2.32}, "neighbours": {"Ir": "6 S at 2.32 to 2.42 Å and 1 Ir at 2.79 Å [IrS₆ octahedron, angles 80 to 106°]", "S1": "3 Ir (1 at 2.38, 1 at 2.40 and 1 at 2.42 Å)", "S2": "3 Ir (1 at 2.32, 1 at 2.34 and 1 at 2.38 Å)"}, "lowest_mixture_of_other_formulas": [{"formula": "Ir3S8", "space_group": "R-3", "share_of_atoms": 0.524, "formation_energy_eV_per_atom": -0.461, "structure_is_from": "the Materials Project"}, {"formula": "Ir2S3", "space_group": "Pbcn", "share_of_atoms": 0.476, "formation_energy_eV_per_atom": -0.517, "structure_is_from": "the Materials Project"}], "energy_above_that_mixture_meV_per_atom": 68}, "measured": ["Measured on IrS2 (Pnma): cohesive energy 4.77 eV per atom.", "Measured on IrS2 (orthorhombic, Pnma): density 8.43 g/cm³.", "Measured on IrS2 (Pnma): density 8.43 g/cm³ (298 K).", "Measured on IrS2 (Pnma): formation enthalpy -140 kJ/mol (298 K, thermochemical tables).", "Measured on IrS2 (Pnma): formation enthalpy -144.8 kJ/mol (298 K).", "Measured on IrS2 (Pnma): formation enthalpy -138 kJ/mol.", "Measured on IrS2 (Pnma): optical gap 0.9 eV (298 K).", "Measured on IrS2 (Pnma): optical gap 0.9 eV (300 K, direct).", "Measured on IrS2 (Pnma): volume 16.54 Å³/atom (diffraction)."], "structure": {"cell": {"a": 3.57, "b": 5.738, "c": 6.081, "alpha": 116.24, "beta": 102.2, "gamma": 96.04}, "sites": [["Ir", "2i", 0.1916, 0.2172, 0.4877], ["S", "2i", 0.1694, 0.4821, 0.2775], ["S", "2i", 0.4321, 0.0477, 0.7631]], "relaxed_in": "r²SCAN+rVV10", "before_relaxation": {"source": "a calculated one from the Open Quantum Materials Database", "space_group": "P-1", "cell": {"a": 3.6, "b": 5.793, "c": 6.179, "alpha": 115.53, "beta": 102.71, "gamma": 95.98}, "sites": [["Ir", "2i", 0.1911, 0.2174, 0.4875], ["S", "2i", 0.1693, 0.4873, 0.2833], ["S", "2i", 0.435, 0.0431, 0.7577]]}}, "notes_on_the_results": {"notes": ["The states at the Fermi level are averaged over about 0.1 eV. Its bands overlap so little that this average may be what gives it most of them, so they and the Sommerfeld coefficient are only rough.", "Through its 6 S, Ir shares edges with 6 Ir.", "The strongest bonds, judged by their lengths, form layers, and the shortest contact between those is S–S at 3.11 Å.", "The crystal lies 111 meV per atom above another structure of this formula, a measured one (COD 1538595) in space group Pnma. That structure has a formation energy of −0.531 eV per atom and 16.6 Å³ per atom, and is listed with 24 atoms in its primitive cell. On its own mesh of k-points, that structure's gap is 0.7 eV in r²SCAN+rVV10 (a full calculation, which looks between those k-points, may find it up to 1 eV narrower, or closed).", "No lower state came from starting with parallel spins.", "Any gap is under 0.05 eV, as the valence and conduction bands touch or nearly do. They are at most 0.02 eV apart.", "Its bands, in r²SCAN+rVV10, touch or overlap only slightly, and that functional can close a real gap."]}, "run_times": {"relaxation_and_ground_state": ["The learned potential PET-MAD, first guess at the structure, which DFT may not use (6 atoms): 8 s on 4 vCPUs (AMD EPYC).", "r²SCAN+rVV10 single point, 2 runs (6 atoms): 13 s (96 k-points, spin-polarised) and 16 s (324 k-points, light settings) on 4 vCPUs (Intel Xeon).", "r²SCAN+rVV10 single point, 3 runs (6 atoms): from 5 s (432 k-points) to 10 s (324 k-points, spin-polarised, light settings) on 16 vCPUs (Intel Xeon), summing to 22 s.", "r²SCAN+rVV10 relaxation, 2 runs (6 atoms): 12 s (200 k-points, 11 steps) and 16 s (896 k-points, 4 steps) on 16 vCPUs (Intel Xeon).", "r²SCAN+rVV10 single point with band energies, 3 runs (6 atoms, 432 k-points): from 7 s (bands at 15 k-points) to 9 s (bands at 22 k-points) on 16 vCPUs (Intel Xeon), summing to 25 s.", "r²SCAN+rVV10 single point with density of states (6 atoms, 200 k-points, 1,600-point k-mesh for the density of states): 15 s on 16 vCPUs (Intel Xeon).", "r²SCAN+rVV10+SOC single point with density of states (6 atoms, 200 k-points, 1,600-point k-mesh for the density of states): 2.0 min on 16 vCPUs (Intel Xeon).", "r²SCAN+rVV10+SOC single point with band energies, 2 runs (6 atoms, 200 k-points): 9 s (bands at 15 k-points) and 9 s (with a search for the band edges over many further k-points) on 16 vCPUs (Intel Xeon).", "Together these used 63 vCPU-minutes."]}}